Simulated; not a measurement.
{"formula": "BN", "crystal": "cubic BN", "space_group": "F-43m", "property": "how much a point defect lowers the lattice thermal conductivity", "of": {"defect": "Cl on N's site", "site": "4c (0.25, 0.25, 0.25)", "charge": 2, "unpaired_electrons": 0, "guest's_distance_from_that_site_in_r²SCAN_Å": 0.0, "masses_amu": {"Cl": 35.4, "N": 14.0}, "1e20_per_cm3_as_percent_of_the_atoms": 0.059}, "series": ["Defects on N's site in cubic BN, at a charge of +2, as scatterers of heat", "Cl on N's site in cubic BN, at each charge, as a scatterer of heat", "Cl on N's site in different crystals, at a charge of +2, as a scatterer of heat"], "method": {"programs": "VASP 6.6.1 for the forces, phono3py 4.13 for three-phonon scattering and the Boltzmann equation, FourPhonon 1.3 for four-phonon scattering, and our own scripts for the sum over the three lowest branches, isotope scattering (by Tamura's formula), relaxations, force constants and T-matrix", "steps": ["The defect's spin and starting structure were taken from a separate search of ours in VASP, among several structures. By that search's energies in r²SCAN, set against HSE06's band edges, this is its stable charge for Fermi levels from 0 to 4.54 eV above the valence-band top, in a gap of 5.79 eV.", "It was relaxed in r²SCAN in supercells of 64 and 216 sites, and from r²SCAN's structure in HSE06 and in PBEsol in 64, each at that method's own lattice constants, in a uniform background charge. Since one k-point can distort a defect in the small supercell, r²SCAN relaxed it there with 4 symmetric ones, and the force that one alone then leaves was taken out of the other two methods' relaxations. Its distances and stretching constants are given for the large supercell in r²SCAN, and for the small one in the other two.", "In each of those, force constants were calculated for the guest and its first neighbours, and for any far-moved or spin-bearing atoms and their neighbours, by moves of ±0.02 Å, with symmetry used for equivalent atoms. In r²SCAN's small supercell that was done for the nearest 17 atoms, out to about the second neighbours, and every method takes the outer ones' part from there. HSE06 and PBEsol take the change from the small supercell to the large one from r²SCAN. Further out, to about 7 Å, the change in the force constants comes from the defect's strain and the pure crystal's third-order constants.", "Each phonon's rate of scattering is the T-matrix's, which holds to all orders for one defect in an endless crystal (after Mingo and others, 2010). It's averaged over the defect's orientations, multiplied by the concentration, and added to the phonon's other rates. A rate that is given for a frequency is a weighted mean over the phonons within about 12% of it, each scaled to it as the fourth power (or within about 20% and as the square, for the pure crystal's). So near a sharp resonance it can be far from the rate at that very frequency. Mass and bonds interfere, so their separate parts don't add up to the whole. A resonance here is a frequency at which one scattering channel's phase shift rises through an odd multiple of π/2, where that channel scatters as strongly as it can. It may be sharp or very broad, and is counted only if the shift goes on by at least 0.1π before it falls back. The shifts are found with the crystal's spectrum smoothed over about 0.2% of its highest frequency, so a resonance that needs a sharper feature of that spectrum, such as a flat band's edge, isn't counted. In 200 tests on coarser grids of frequencies and wavevectors, 96% gave the same result within 3%. In the others the lowest resonance moved by up to 60%, or was found on only one grid.", "The pure crystal was relaxed in each method, at 0 K and with no thermal expansion. HSE06's was relaxed in r²SCAN with the hybrid's change in the forces and stress added, as found in a supercell of 64 atoms.", "Its harmonic force constants come from moving each atom by ±0.02 Å, in r²SCAN in a supercell of 216 atoms. HSE06's and PBEsol's are those, plus the method's own difference from r²SCAN in 64 atoms. Each supercell has one k-point, away from Γ, and a cutoff of 420 eV. The dipoles' long-range part has VASP's Born charges in PBEsol, and the electronic permittivity in r²SCAN from our DFT code. It's multiplied by 0.97 in HSE06 and 0.83 in PBEsol, as fitted to their distant force constants.", "Its third- and fourth-order constants were fitted to the forces in small, randomly shaken supercells, in r²SCAN and in PBEsol. HSE06 has no fit of its own. It takes r²SCAN's, with the third order multiplied by 1.06, the ratio of the two methods' cubic forces in one shaken supercell.", "The conductivity is the lattice's alone, with three-phonon, four-phonon and natural isotope scattering, and is a mean over directions unless one is named. Relaxation times were summed over a mesh of 29,791 wavevectors, except in the three lowest branches, which our own script summed over 6,000 distinct ones that crowd towards Γ. There the three- and four-phonon rates are interpolated, with the three-phonon ones near Γ calculated on meshes two and four times as fine. For longer waves than were calculated, both are taken to fall as the square of the frequency. What the full solution of the Boltzmann equation adds to the relaxation times' result was taken from a mesh of 9,261 wavevectors, and the tunnelling between branches was added."], "known_error": "This method missed our pass mark against measurements at 300 K. For 11 impurities that give few free carriers, r²SCAN's added thermal resistivity is typically off by a factor of 1.6, either way, where the mark was 1.5. The worst three are off by 2.5 to 3, and the conductivity itself typically by 22%. Of 21 pairs of their samples that differ clearly, 15 are in the right order. A twelfth impurity gave no result. It's much worse for dopants that give free carriers. For five in Si, 3C-SiC and GaN, the measured added resistivity is typically four times r²SCAN's, and can be far more, probably because the carriers' own scattering is left out. So these values aren't those of a crystal with that many free carriers. The change in the force constants is cut off beyond the nearest atoms, in every method alike. Against r²SCAN's own forces for a frozen sound wave, on ten dopants, that put the bonds' part of the scattering off by about 10% in the middle of the acoustic band, and by a typical factor of 1.5 (2.7 at worst) at the lowest frequencies tested, either way. Against published calculations of 12 defects, r²SCAN's added resistivity is within 40% for nine. For three shallow dopants it's about two to four times smaller than theirs, which we haven't explained."}, "results": {"r²SCAN": {"mean_conductivity_at_300_K_without_free_carriers_W_per_m_K": {"pure": 788, "1e17 per cm³": 787, "1e18 per cm³": 773, "1e19 per cm³": 677, "1e20 per cm³": 408, "1e21 per cm³": 175}, "defects_per_cm3_that_lower_it_by": {"a tenth": 6.3e+18, "half": 1.1e+20}, "with_1e20_defects_per_cm3": {"fall_at_300_K_percent": 48, "added_thermal_resistivity_at_300_K_m_K_per_kW": 1.2, "conductivity_at_300_K_with_part_of_the_scattering_W_per_m_K": {"the change of mass alone": 464, "the change of the bonds alone": 574}, "other_conductivities_W_per_m_K": {"at 200 K": {"pure": 1530, "with_defects": 798}, "at 400 K": {"pure": 588, "with_defects": 320}, "at 600 K": {"pure": 414, "with_defects": 254}, "with boundaries that limit free paths to 20 nm, at 300 K": {"pure": 67.5, "with_defects": 55.2}, "with boundaries that limit free paths to 100 nm, at 300 K": {"pure": 216, "with_defects": 134}, "with boundaries that limit free paths to 1000 nm, at 300 K": {"pure": 535, "with_defects": 259}}, "below_which_half_of_the_heat_is_carried_by_relaxation_times_at_300_K": {"frequency_THz": {"pure": 11}, "free_path_nm": {"pure": 270}}, "mean_scattering_rates_of_phonons_at_300_K_per_ns": {"3 THz": {"by_the_defects": 0.11, "by_their_mass_alone": 0.07, "by_their_bonds_alone": 0.039, "in_the_pure_crystal": 5.4}, "4 THz": {"by_the_defects": 0.37, "by_their_mass_alone": 0.24, "by_their_bonds_alone": 0.13, "in_the_pure_crystal": 9.0}, "6 THz": {"by_the_defects": 2.4, "by_their_mass_alone": 1.5, "by_their_bonds_alone": 0.75, "in_the_pure_crystal": 19}, "8 THz": {"by_the_defects": 12, "by_their_mass_alone": 7.0, "by_their_bonds_alone": 2.7, "in_the_pure_crystal": 27}, "12 THz": {"by_the_defects": 220, "by_their_mass_alone": 99, "by_their_bonds_alone": 18, "in_the_pure_crystal": 39}, "16 THz": {"by_the_defects": 120, "by_their_mass_alone": 83, "by_their_bonds_alone": 73, "in_the_pure_crystal": 69}}}, "lowest_resonance": {"frequency_THz": 12}, "the_guest's_neighbours": [{"to": "4 B", "distance_Å": 1.87, "stretching_constant_eV_per_Å2": 5.0}], "N's_neighbours_in_the_pure_crystal": [{"to": "4 B", "distance_Å": 1.56, "stretching_constant_eV_per_Å2": 9.3}], "principal_stiffnesses_against_moving_that_atom_alone_eV_per_Å2": {"Cl": [28.3, 28.3, 28.3], "N in the pure crystal": [38.5, 38.5, 38.5]}}, "HSE06": {"mean_conductivity_at_300_K_without_free_carriers_W_per_m_K": {"pure": 879, "1e17 per cm³": 877, "1e18 per cm³": 861, "1e19 per cm³": 751, "1e20 per cm³": 450, "1e21 per cm³": 193}, "defects_per_cm3_that_lower_it_by": {"a tenth": 6.1e+18, "half": 1.1e+20}, "with_1e20_defects_per_cm3": {"fall_at_300_K_percent": 49, "added_thermal_resistivity_at_300_K_m_K_per_kW": 1.1, "conductivity_at_300_K_with_part_of_the_scattering_W_per_m_K": {"the change of mass alone": 514, "the change of the bonds alone": 638}, "other_conductivities_W_per_m_K": {"at 200 K": {"pure": 1720, "with_defects": 887}, "at 400 K": {"pure": 651, "with_defects": 351}, "at 600 K": {"pure": 460, "with_defects": 280}, "with boundaries that limit free paths to 20 nm, at 300 K": {"pure": 69.4, "with_defects": 56.9}, "with boundaries that limit free paths to 100 nm, at 300 K": {"pure": 226, "with_defects": 140}, "with boundaries that limit free paths to 1000 nm, at 300 K": {"pure": 579, "with_defects": 276}}, "below_which_half_of_the_heat_is_carried_by_relaxation_times_at_300_K": {"frequency_THz": {"pure": 11}, "free_path_nm": {"pure": 310}}, "mean_scattering_rates_of_phonons_at_300_K_per_ns": {"3 THz": {"by_the_defects": 0.1, "by_their_mass_alone": 0.066, "by_their_bonds_alone": 0.037, "in_the_pure_crystal": 4.7}, "4 THz": {"by_the_defects": 0.35, "by_their_mass_alone": 0.23, "by_their_bonds_alone": 0.12, "in_the_pure_crystal": 8.4}, "6 THz": {"by_the_defects": 2.3, "by_their_mass_alone": 1.5, "by_their_bonds_alone": 0.69, "in_the_pure_crystal": 16}, "8 THz": {"by_the_defects": 12, "by_their_bonds_alone": 2.5, "in_the_pure_crystal": 23}, "12 THz": {"by_the_defects": 220, "by_their_mass_alone": 94, "by_their_bonds_alone": 17, "in_the_pure_crystal": 35}, "16 THz": {"by_the_defects": 110, "by_their_mass_alone": 84, "by_their_bonds_alone": 73, "in_the_pure_crystal": 65}}}, "lowest_resonance": {"frequency_THz": 12}, "the_guest's_neighbours": [{"to": "4 B"}], "N's_neighbours_in_the_pure_crystal": [{"to": "4 B", "distance_Å": 1.56, "stretching_constant_eV_per_Å2": 10.5}], "principal_stiffnesses_against_moving_that_atom_alone_eV_per_Å2": {"Cl": [29.2, 29.2, 29.2], "N in the pure crystal": [40.2, 40.2, 40.2]}}, "PBEsol": {"mean_conductivity_at_300_K_without_free_carriers_W_per_m_K": {"pure": 844, "1e17 per cm³": 842, "1e18 per cm³": 826, "1e19 per cm³": 720, "1e20 per cm³": 429, "1e21 per cm³": 182}, "defects_per_cm3_that_lower_it_by": {"a tenth": 6e+18, "half": 1.1e+20}, "with_1e20_defects_per_cm3": {"fall_at_300_K_percent": 49, "added_thermal_resistivity_at_300_K_m_K_per_kW": 1.1, "conductivity_at_300_K_with_part_of_the_scattering_W_per_m_K": {"the change of mass alone": 492, "the change of the bonds alone": 610}, "other_conductivities_W_per_m_K": {"at 200 K": {"pure": 1640, "with_defects": 833}, "at 400 K": {"pure": 626, "with_defects": 338}, "at 600 K": {"pure": 436, "with_defects": 267}, "with boundaries that limit free paths to 20 nm, at 300 K": {"pure": 69.5, "with_defects": 57.0}, "with boundaries that limit free paths to 100 nm, at 300 K": {"pure": 225, "with_defects": 139}, "with boundaries that limit free paths to 1000 nm, at 300 K": {"pure": 566, "with_defects": 269}}, "below_which_half_of_the_heat_is_carried_by_relaxation_times_at_300_K": {"frequency_THz": {"pure": 11}, "free_path_nm": {"pure": 290}}, "mean_scattering_rates_of_phonons_at_300_K_per_ns": {"3 THz": {"by_the_defects": 0.11, "by_their_mass_alone": 0.073, "by_their_bonds_alone": 0.04, "in_the_pure_crystal": 5.2}, "4 THz": {"by_the_defects": 0.39, "by_their_mass_alone": 0.25, "by_their_bonds_alone": 0.13, "in_the_pure_crystal": 9.2}, "6 THz": {"by_the_defects": 2.6, "by_their_mass_alone": 1.6, "by_their_bonds_alone": 0.76, "in_the_pure_crystal": 17}, "8 THz": {"by_the_defects": 15, "by_their_mass_alone": 7.8, "by_their_bonds_alone": 2.7, "in_the_pure_crystal": 23}, "12 THz": {"by_the_defects": 210, "by_their_mass_alone": 110, "by_their_bonds_alone": 21, "in_the_pure_crystal": 37}, "16 THz": {"by_the_defects": 110, "by_their_mass_alone": 77, "by_their_bonds_alone": 74, "in_the_pure_crystal": 69}}}, "lowest_resonance": {"frequency_THz": 12}, "the_guest's_neighbours": [{"to": "4 B"}], "N's_neighbours_in_the_pure_crystal": [{"to": "4 B", "distance_Å": 1.56, "stretching_constant_eV_per_Å2": 10.0}], "principal_stiffnesses_against_moving_that_atom_alone_eV_per_Å2": {"Cl": [27.5, 27.5, 27.5], "N in the pure crystal": [37.6, 37.6, 37.6]}}}, "structure": {"host": {"cell_in_Å": {"r²SCAN": {"a": 3.613}, "HSE06": {"a": 3.597}, "PBEsol": {"a": 3.607}}, "sites_in_r²SCAN": [["B", "4a", 0.0, 0.0, 0.0], ["N", "4c", 0.25, 0.25, 0.25]], "starting_structure": "a measured one from the Crystallography Open Database"}, "the_guest's_place_in_r²SCAN_as_fractions_of_the_cell": [0.25, 0.25, 0.25], "nearby_atoms_in_r²SCAN_in_Å_from_the_guest_with_x_along_a_and_y_in_the_plane_of_a_and_b": [["Cl", 0.0, 0.0, 0.0], ["B", -1.08, -1.08, -1.08], ["B", 1.08, 1.08, -1.08], ["B", 1.08, -1.08, 1.08], ["B", -1.08, 1.08, 1.08], ["N", 1.83, 1.83, -0.01], ["N", -1.83, -1.83, -0.01], ["N", -1.83, -0.01, -1.83], ["N", 0.01, 1.83, -1.83], ["N", 1.83, -0.01, 1.83], ["N", 0.01, -1.83, 1.83], ["N", 1.83, -1.83, 0.01], ["N", -0.01, -1.83, -1.83], ["N", 1.83, 0.01, -1.83], ["N", -1.83, 1.83, 0.01], ["N", -1.83, 0.01, 1.83], ["N", -0.01, 1.83, 1.83]]}, "notes": {"on all the methods": ["These values are for this defect alone, spread at random, with no clusters or precipitates. The higher concentrations may be far more than the crystal can dissolve.", "A charged defect comes with free carriers or with other defects that balance its charge, and their own scattering is left out, as is any heat that carriers conduct. For a shallow dopant, the free carriers can scatter more than the dopant does.", "The charge's pull on the ions is included only within the supercell. In 16 tests in r²SCAN, carrying it on to 11 Å by Coulomb's law typically raised the added resistivity by about 10% (from −4 to +21%), so it's probably a little low here, unless other charges screen that pull. The rates at the lowest frequencies typically rose by half, and at most nearly threefold, while some others fell. In 56 more tests it moved the lowest resonance by over 10% in about a tenth, and at most by a factor of two.", "Spin–orbit coupling is left out.", "In r²SCAN, the added resistivity at 1e20 per cm³ changes by 1.5% without the finest mesh of wavevectors, by relaxation times, and by 0.19% if the second neighbours' own force constants come from the strain alone.", "In the small supercell, one k-point leaves a force of up to 0.11 eV/Å in r²SCAN on the structure that was relaxed with several. So the defect feels its periodic images strongly there, and the other methods' differences from r²SCAN are less sure.", "The pure crystal's own force constants and scattering rates were calculated once beforehand, in 86 core-hours, which the runs below leave out.", "VASP prints its BRMIX warning once in a charged cell's first, rough run, since that starts from neutral atoms' density. That one is harmless."]}, "run_times": ["r²SCAN relaxation in VASP (64 atoms): 179 s on 32 vCPUs (AMD EPYC).", "r²SCAN relaxation in VASP, 2 runs (64 to 216 atoms): 29 to 975 s each on 16 vCPUs (AMD EPYC).", "r²SCAN force constants in VASP, 2 runs (64 to 216 atoms): 218 to 2,712 s each on 16 vCPUs (AMD EPYC).", "the change in the force constants, and the supercell's stability, 4 runs: 1 to 2 s each on 4 vCPUs (AMD EPYC, Intel Xeon).", "the T-matrix, and the Boltzmann equation in phono3py, 3 runs: 292 to 469 s each on 16 vCPUs (AMD EPYC, Intel Xeon).", "the scattering's phase shifts, for any resonances, 3 runs: 98 to 122 s each on 16 vCPUs (AMD EPYC).", "HSE06 relaxation in VASP (64 atoms): 118 s on 16 vCPUs (AMD EPYC).", "HSE06 force constants in VASP (64 atoms): 426 s on 16 vCPUs (AMD EPYC).", "PBEsol relaxation in VASP (64 atoms): 46 s on 16 vCPUs (AMD EPYC).", "PBEsol force constants in VASP (64 atoms): 115 s on 16 vCPUs (Intel Xeon)."]}